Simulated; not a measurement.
{"formula": "Re", "space_group": "P6_3/mmc", "property": "sound speeds, the Debye temperature, and rough estimates of the thermal conductivity", "method": {"name": "Christoffel's equation for sound, starting from the crystal as relaxed in PBE", "program": "dft", "run_in": "PBE", "by_quantity": ["Debye temperature, longitudinal speed of sound, transverse speed of sound: PBE, from the elastic constants"], "in_general": "The elastic constants, from strained cells in the ground state's own method, give the speeds and the Debye temperature. Cahill's model gives the conductivity of a glass, and Slack's formula a rough one for the crystal, with no scattering calculated and the anharmonicity guessed from Poisson's ratio. In our test on 51 measured crystals, with r²SCAN's elastic constants, Slack's was typically off by a factor of 2.6, either way. The ground state's own program gives the stresses. Our own scripts fit the elastic constants to them, and apply the published formulas."}, "structure": {"cell": {"a": 2.775, "c": 4.484}, "sites": [["Re", "2c", "1/3", "2/3", 0.25]], "relaxed_in": "PBE", "starting_structure": "a measured one from the Crystallography Open Database"}, "values": {"longitudinal_sound_speed_of_a_polycrystal_in_km/s": 5.38, "shear_sound_speed_of_a_polycrystal_in_km/s": 2.9, "Debye_mean_of_the_sound_speeds_in_km/s": 3.23, "highest_sound_speed_in_any_direction_in_km/s": 5.68, "lowest_sound_speed_in_any_direction_in_km/s": 2.74, "acoustic_impedance_of_a_polycrystal_in_MRayl": 111.4, "Debye_temperature_from_the_elastic_constants_in_K": 391, "least_lattice_thermal_conductivity_at_300_K_by_Cahill's_model_in_W/(m_K)": 0.91, "lattice_thermal_conductivity_at_300_K_by_Slack's_formula_in_W/(m_K)": null}, "notes_on_the_results": {"notes": ["Sound, from the elastic constants by the DFT code's PBE: in a polycrystal 5.38 km/s lengthwise and 2.90 in shear, from a bulk modulus of 367 GPa, a shear modulus of 174 GPa and a density of 20.68 g/cm³. Its acoustic impedance is 111.4 MRayl.", "The three waves' speeds in km/s are 5.45, 2.88 and 2.74 along a; 5.68, 2.74 and 2.74 along c. Over all directions they range from 2.74 to 5.68.", "Debye temperature: 391 K, from a mean speed of 3.23 km/s, which is over the single crystal's directions and weights the slowest waves most.", "Cahill's model gives 0.91 W/(m K) at 300 K for the conductivity that its lattice would have as a glass, which is roughly the least that it could have.", "In PBE it is a metal, whose electrons carry and scatter heat, so Slack's estimate is left out."]}, "run_times": {"this_calculation": ["PBE relaxation in a fixed cell for the elastic constants, 2 runs (2 atoms, 15,138 k-points, 1 step): 5 s each on 4 vCPUs (AMD EPYC).", "PBE relaxation in a fixed cell for the elastic constants, 2 runs (2 atoms, 15,138 k-points): 18 s (3 steps) and 26 s (7 steps) on 16 vCPUs (AMD EPYC).", "Together these used 12 vCPU-minutes."]}}